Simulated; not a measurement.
{"formula": "Fr2PtPo2", "space_group": "Immm", "property": "electric field gradients and quadrupole couplings", "method": {"name": "r²SCAN+rVV10", "program": "dft", "known_error": "In our tests on 74 crystals, 83 quadrupole couplings of various elements lay typically 10% from the measured ones, and within 25% four times in five, though small ones can be far off."}, "notes": ["The gradients are for atoms at rest. Vzz is the tensor's principal value of largest size.", "Spin–orbit coupling is left out, which can move the gradients at and beside Pt and Po. In our tests it moved some heavy elements' by next to nothing, and Bi's in Bi₂Se₃ by over half.", "We haven't compared a gradient at Fr and Po with measurement, so the known error doesn't cover it.", "The remaining notes are on the crystal's structure and ground state.", "Nearly all the compounds of Fr and Po from which the hull is built are copies of like elements' compounds, so a missing competing phase is likelier than usual.", "Without spin–orbit coupling, the gap in r²SCAN+rVV10 of a compound of Pb, Bi or Po can be far wider than the real one, as it is in PbTe and Bi₂Te₃.", "With spin–orbit coupling a gap in r²SCAN+rVV10 is usually too narrow, so it needn't be nearer the real one than the gap without."], "caution": "Some of these results are doubtful; see the notes after them.", "structure": {"cell": {"a": 4.145, "b": 8.559, "c": 11.65}, "sites": [["Fr", "4i", 0, 0, 0.2956], ["Pt", "2b", 0, 0.5, 0.5], ["Po", "4g", 0, 0.2109, 0]], "relaxed_in": "r²SCAN+rVV10", "starting_structure": "a guess, made by putting other elements into another crystal's structure, with its cell estimated from like compounds, by learned potentials and a fit to DFT's volumes"}, "values": {"sites": {"Fr": {"Vzz_1e21_V_per_m2": 17.4, "asymmetry": 0.86, "Vzz_axis": "along a"}, "Pt": {"Vzz_1e21_V_per_m2": null}, "Po": {"Vzz_1e21_V_per_m2": -76.8, "asymmetry": 0.17}}}, "ground_state": {"method": "r²SCAN+rVV10", "program": "dft", "energy_above_hull_meV_per_atom": 0, "magnetic_order": "none"}, "notes_on_the_results": {"notes": ["In 10²¹ V/m², Vzz comes out as −5.39 (asymmetry 0.64) at Pt. That isn't given as a value, since it's what is left of large parts that cancel, on which our codes have disagreed.", "Where the asymmetry is near 1, Vzz's sign and axis say little."]}, "run_times": {"this_property": ["r²SCAN+rVV10 single point with electric field gradients (5 atoms, 288 k-points): 41 s on 4 vCPUs (Intel Xeon)."]}}